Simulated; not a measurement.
{"material": "amorphous Ta₉₄Hf₆ oxide", "nominal_atomic_percent": {"Hf": 1.73, "O": 71.18, "Ta": 27.09}, "how_its_cells_were_made": "The learned potential PET-MAD-S 1.6 cooled 6 melts of about 98 atoms (starting temperature 4200 to 4500 K) at 92 to 99 K/ps, with its pressure corrected to DFT's, to 45% of their starting temperature, and then to 300 K in a few ps. VASP, in r²SCAN+rVV10 without spin, then relaxed each glass's atoms and volume at 0 K. Springs kept the hot anions from pairing. So fast a quench leaves more disorder than a real glass has, and the composition may really crystallise or unmix.", "cells": 6, "density": {"method": "The volume that VASP's r²SCAN+rVV10 gave after the learned potential's quench.", "known_error": "It was 4% from the measured density (root mean square) in 45 oxide glasses and dense films.", "g_per_cm3": 7.55}, "thermal_conductivity": {"method": "Calculated by the harmonic theory of Allen and Feldman, in r²SCAN+rVV10 without spin, by our plane-wave PAW DFT code. That relaxed each cell's atoms again at its volume, to 0.003 eV/Å, and found its force constants by perturbation theory, at 500 eV and Γ. They were interpolated to 4×4×4 wavevectors, with the long-ranged forces of the Born charges. A mode's diffusivity sums its couplings to the others by the heat flux, and we gave that sum's delta function a Gaussian's standard deviation of 1.1 to 1.2 meV, which is four spacings of the lower half of the modes. The modes have Bose–Einstein statistics, and the structure is frozen at every temperature. Anharmonicity, the long free paths of sound waves, any electrons' heat and a film's interfaces are left out.", "known_error": "It usually reads low, and it failed its check on films. For about 55 bulk oxide glasses at room temperature, it gave a median 0.8 of the measured value, and 0.65 to 1.1 for eight in ten. About a quarter of those were measured as diffusivities, which we multiplied by our own heat capacities. For 19 oxide and nitride films the median was 0.8 too, but that range was 0.5 to 1.6, and it predicted the changes between one laboratory's films no better than assuming none. In–Zn and In–Ga–Zn oxides read 0.45 to 0.75, and no oxide of Hf or Zr could be checked. Other temperatures are nearly unchecked, and the cold values can be much lower still, as Si₃N₄'s was at 100 K.", "numerical_tests": "In tests on three to fourteen oxide cells each, other k-points, a higher cutoff or HSE06 moved the value at 300 K by under 2%. Twice the atoms moved Al₂O₃'s by 2%, and SiO₂'s by −1 ± 8%. VASP's force constants, with our own sum, agreed within 3% in two cells.", "cautions": ["Some of these results are doubtful; see the notes after them."], "at_300_k_w_per_m_k": 0.658, "its_standard_error_over_the_cells": 0.01, "by_cell_at_300_k_w_per_m_k": {"1": 0.643, "2": 0.702, "3": 0.661, "4": 0.686, "5": 0.634, "6": 0.623}, "thermal_diffusivity_at_300_k_mm2_per_s": 0.301, "by_temperature_w_per_m_k": {"100 K": 0.346, "150 K": 0.463, "200 K": 0.548, "250 K": 0.611, "300 K": 0.658, "400 K": 0.72, "500 K": 0.756, "600 K": 0.779}, "notes_on_the_results": {"cautions": ["In cells 1 and 3, some interpolated modes away from Γ are imaginary, and are left out."]}}, "minimum_thermal_conductivity": {"method": "Cahill and Pohl's formula, for comparison, with the speeds of sound from Voigt's averages of VASP's r²SCAN+rVV10 elastic constants. For those a learned potential proposed how the ions follow a strain.", "known_error": "For about 75 oxides and nitrides, the value at 300 K was a median 1.0 times the measured one, and 0.7 to 1.6 for eight in ten. Such cells' Young's moduli average about a fifth under the measured ones, so the speeds are probably a tenth low.", "longitudinal_and_transverse_speeds_km_per_s": [4.0, 2.24], "at_300_k_w_per_m_k": 0.76, "at_high_temperature_w_per_m_k": 0.82}, "thermodynamics": {"method": "Our harmonic sums over the same r²SCAN+rVV10 modes of our DFT code, at constant volume.", "known_error": "They weren't checked against measurements. They leave out anharmonicity, expansion, the glass transition and the configurational entropy.", "heat_capacity_j_per_g_k": {"100 K": 0.125, "150 K": 0.183, "200 K": 0.228, "250 K": 0.263, "300 K": 0.289, "400 K": 0.324, "500 K": 0.345, "600 K": 0.358}, "vibrational_entropy_at_300_k_j_per_k_and_mole_of_atoms": 20.2, "zero_point_energy_mev_per_atom": 71.8}, "vibrations": {"method": "Our sums over the same harmonic r²SCAN+rVV10 modes and Allen–Feldman diffusivities of our DFT code, with the cells pooled. A participation ratio is 1 where all atoms share a mode's energy equally.", "known_error": "They weren't checked against measurements. In four cells of various glasses, VASP's wavenumbers agreed within about 5 cm⁻¹ (root mean square). So small a cell describes the lowest band poorly, and overstates a localised mode's participation ratio.", "columns": ["per cent of the modes", "their mean diffusivity in mm²/s", "per cent of the conductivity at 300 K", "their mean participation ratio at Γ", "per cent of the infrared intensity at Γ, by the Born charges of every cell"], "by_wavenumber_per_cm": {"0 to 100": [11.1, 0.498, 24.6, 0.25, 0.7], "100 to 200": [18.0, 0.325, 25.2, 0.34, 5.3], "200 to 300": [15.5, 0.278, 17.2, 0.37, 11.8], "300 to 400": [13.0, 0.267, 12.4, 0.34, 14.7], "400 to 500": [12.5, 0.209, 8.2, 0.27, 12.6], "500 to 600": [8.1, 0.183, 3.9, 0.17, 17.3], "600 to 700": [9.0, 0.232, 4.4, 0.21, 24.0], "700 to 800": [4.0, 0.194, 1.3, 0.18, 7.8], "800 to 900": [4.2, 0.337, 1.9, 0.22, 3.4], "900 to 1000": [4.3, 0.197, 0.9, 0.15, 2.5], "1000 to 1100": [0.3, 0.05, 0.0, 0.06, 0.1]}}, "dielectric_response": {"method": "Perturbation theory in r²SCAN+rVV10 by our DFT code, on a shifted 2×2×2 mesh, with the ions' part from the harmonic modes at Γ. One soft mode can dominate that part in a cell, so these are medians over every cell.", "known_error": "These weren't themselves checked against measurements. In 356 oxide cells both constants were a median 2% above those of a method in VASP, whose static constant erred by about 25% against measured oxides. That one was 1.6 to 1.8 times too high for five of nine films with much La or Zr, and only 0.4 to 0.6 of the four highest measured constants, those of Nb₂O₅, SrTa₂O₆, LaLuO₃ and a bismuth borate.", "electronic_dielectric_constant": 4.28, "static_dielectric_constant": 19.1, "mean_born_charges_e": {"Hf": 5.22, "O": -2.49, "Ta": 6.2}}, "run_times": ["r²SCAN+rVV10 relaxation, perturbation theory with a field and Allen–Feldman sums in our DFT code, 6 runs (97 to 101 atoms): 536 to 693 s each on 16 vCPUs (AMD EPYC)."]}